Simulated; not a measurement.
{"formula": "Mg6NiCoO8", "space_group": "P4/mmm", "property": "electric field gradients and quadrupole couplings", "method": {"name": "r²SCAN+U (U = 2.4 eV on Ni and 2.3 eV on Co)", "program": "our DFT code", "known_error": "In our tests on 74 crystals, none a known magnet or with a U, 83 quadrupole couplings lay typically 10% from the measured ones, but small ones can be far off, and in four salts with nearly degenerate d orbitals Fe's Mössbauer splittings were mostly 1.6 to 3 times too large."}, "notes": ["The gradients are for atoms at rest. Vzz is the tensor's principal value of largest size. A coupling is the size of eQVzz/h, for the isotope's tabulated quadrupole moment Q (Stone, IAEA, INDC(NDS)-0833, 2021). A site's number counts its element's sites in the structure's order.", "The gradient at Ni is less sure than the known error says. In our repeats of gradients over 0.3 × 10²¹ V/m² that passed our other checks, our DFT code's and VASP's sizes differed by over a quarter at 17 of 48 sites of Ni and 12 of 44 of Ir, against 4% of all others.", "The gradients are those of the magnetic state, whose order, uneven filling of the orbitals or slight distortion can give a site a gradient or an asymmetry that the structure's symmetry forbids. Where it makes a site's atoms differ, the largest is given. An NQR line leaves out the hyperfine field of that order, which would split it.", "The remaining notes are on the crystal's structure and ground state.", "In our tests on oxides, the gap in r²SCAN with a U missed measured ones by 0.5 eV on average, and was about as often too wide as too narrow.", "r²SCAN+U can choose the wrong magnetic order, or give one to a crystal that really has none."], "caution": "The crystal's structure or ground state is in some doubt; see the notes after the results.", "values": {"sites": {"Mg1": {"Vzz_1e21_V_per_m2": -0.059, "asymmetry": 0.15, "isotope": "25Mg", "quadrupole_coupling_size_MHz": 0.284, "highest_NQR_line_MHz": 0.085}, "Mg2": {"Vzz_1e21_V_per_m2": -0.113, "asymmetry": 0.17, "isotope": "25Mg", "quadrupole_coupling_size_MHz": 0.543, "highest_NQR_line_MHz": 0.162}, "Mg3": {"Vzz_1e21_V_per_m2": -0.101, "asymmetry": 0.29, "isotope": "25Mg", "quadrupole_coupling_size_MHz": 0.488, "highest_NQR_line_MHz": 0.144}, "Ni": {"Vzz_1e21_V_per_m2": -1.09, "asymmetry": 0.03, "isotope": "61Ni", "quadrupole_coupling_size_MHz": 4.27, "highest_NQR_line_MHz": 2.13}, "Co": {"Vzz_1e21_V_per_m2": 10.8, "asymmetry": 0.1, "Vzz_axis": "at 55° to its shortest bond (to O)", "isotope": "59Co", "quadrupole_coupling_size_MHz": 110, "highest_NQR_line_MHz": 23.5}, "O1": {"Vzz_1e21_V_per_m2": 3.77, "asymmetry": 0.32, "isotope": "17O", "quadrupole_coupling_size_MHz": 2.33, "highest_NQR_line_MHz": 0.686}, "O2": {"Vzz_1e21_V_per_m2": 5.07, "asymmetry": 0.03, "isotope": "17O", "quadrupole_coupling_size_MHz": 3.14, "highest_NQR_line_MHz": 0.942}, "O3": {"Vzz_1e21_V_per_m2": 0.017, "asymmetry": 0.51, "isotope": "17O", "quadrupole_coupling_size_MHz": 0.01, "highest_NQR_line_MHz": 0.003}, "O4": {"Vzz_1e21_V_per_m2": 4.45, "asymmetry": 0.12, "isotope": "17O", "quadrupole_coupling_size_MHz": 2.75, "highest_NQR_line_MHz": 0.823}}}, "structure": {"cell": {"a": 4.206, "c": 8.416}, "sites": [["Mg", "1a", 0, 0, 0], ["Mg", "1b", 0, 0, 0.5], ["Mg", "4i", 0, 0.5, 0.2488], ["Ni", "1c", 0.5, 0.5, 0], ["Co", "1d", 0.5, 0.5, 0.5], ["O", "2e", 0, 0.5, 0.5], ["O", "2f", 0, 0.5, 0], ["O", "2g", 0, 0, 0.2501], ["O", "2h", 0.5, 0.5, 0.2476]], "relaxed_in": "r²SCAN+U (U = 2.4 eV on Ni and 2.3 eV on Co)", "starting_structure": "a calculated one from the Materials Project"}, "ground_state": {"method": "r²SCAN+U", "program": "our DFT code", "energy_above_hull_meV_per_atom": 0, "magnetic_order": "antiferromagnetic"}, "notes_on_the_results": {"notes": ["By Löwdin's projections, Co's d orbitals hold 7.30 electrons, and dxy + dx²−y² − (dxz + dyz)/2 − dz² is +0.41, with z along the axis of Vzz. These counts move charge from anions to cations, so they compare only between sites with like neighbours, and to about 0.03 electron. A positive imbalance makes Vzz more positive, but uneven p orbitals, which aren't counted, often outweigh it.", "The remaining notes are on the crystal's structure and ground state.", "The electrons with a U may settle in several states, and this is the lowest that a search found in this cell."]}, "run_times": {"this_property": ["Our DFT code, r²SCAN+U single point with electric field gradients (32 atoms, 140 k-points, spin-polarised): 73 s on 16 vCPUs (Intel Xeon).", "Our DFT code, r²SCAN+U single point (32 atoms, 140 k-points, spin-polarised): 85 s on 16 vCPUs (Intel Xeon).", "Together these used 42 vCPU-minutes."]}}